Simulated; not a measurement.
{"material": "amorphous Hf₆₀Sc₂₃La₁₇ oxide", "family": "amorphous high-κ oxides", "design": {"base": "Hf", "second": "Sc", "second_percent": 23, "third": "La", "third_percent": 17, "fourth": null, "fourth_percent": 0, "nitrogen": 0}, "nominal_atomic_percent": {"Hf": 21.43, "La": 6.07, "O": 64.29, "Sc": 8.21}, "method": "The learned potential PET-MAD-S 1.6 cooled 6 melts of about 98 atoms (starting temperature 4100 to 4400 K) at 91 to 98 K/ps, with its pressure corrected to DFT's, to 45% of their starting temperature, and then to 300 K in a few ps. r²SCAN+rVV10 then relaxed each glass's atoms and volume at 0 K. Springs kept the hot anions from pairing. So fast a quench leaves more disorder than a real glass has, and the composition may really crystallise or unmix. VASP then calculated the cells in r²SCAN+rVV10 at one k-point, without spin. A cell counts as relaxed if no force is over 0.15 eV/Å. A learned potential proposes how the ions follow a strain or a field, and directions in which it slides are pinned. That can leave one cell's modulus a fifth too high. The moduli are Voigt's averages, an upper bound. Neighbours are counted within 1.32 times the cation's usual distance to its three nearest anions, and their means are over the cations. The mean bond length averages each kind of bond's median. The formation energy is from the elements' crystals and molecules, whose runs had their own cutoff and k-meshes, with no correction. The electrons' responses are plain r²SCAN's. The spectrum is of independent electrons on a finer mesh, with the empty bands raised by HSE06's shift. Tauc's line is fitted where α is 30,000 to 200,000 per cm, and no gap is given where it ends well below the cells' lowest transitions. The index is at 633 nm, from ε∞ in a finite field, with that spectrum's dispersion.", "check_against_measurements": {"summary": "Against measurements on dense films and bulk glasses of oxides and oxynitrides, this method's mean error, and its root-mean-square error in a change, were: density 1% low and 5% (45 cases); Young's modulus 18% low and 21% (29 cases); index 1% high and 3% (34 cases); dielectric constant κ 3% low and 37% (76 cases); Tauc gap 13% low and 23% (31 cases, and 1 with no value). Over amorphous materials of all sorts, they were 1% high and 2% for 50 bond lengths, and 1% high and 13% for 53 coordination numbers. No formation energy or thermal conductivity was compared.", "properties": {"density": {"bar": "met", "least_change_taken_as_resolved": "12%"}, "Young's modulus": {"bar": "missed, with an error in a change of 21% (23% among films), against a bar of 11% and 64% for predicting no change", "least_change_taken_as_resolved": "26%"}, "refractive index": {"bar": "missed, with an error in a change of 4.1% among films, against a bar of 3.5% and 19% for predicting no change", "least_change_taken_as_resolved": "7%"}, "dielectric constant κ": {"bar": "missed, with an error in a change of 37% (45% among films), against a bar of 15% and 90% for predicting no change", "least_change_taken_as_resolved": "57%"}, "Tauc gap": {"bar": "missed, with an error in a change of 23%, against a bar of 9% and 39% for predicting no change", "least_change_taken_as_resolved": "26%"}, "mean bond length": {"bar": "missed, with an error in a change of 2.7% among films, against a bar of 2% and 22% for predicting no change", "least_change_taken_as_resolved": "4%"}, "mean coordination number": {"bar": "missed, with an error in a change of 13% (15% among films), against a bar of 10% and 69% for predicting no change", "least_change_taken_as_resolved": "17%"}}}, "density_g_per_cm3": {"mean": 7.686, "standard_error": 0.046, "cells": 6}, "youngs_modulus_gpa": {"mean": 123.226, "standard_error": 6.349, "cells": 6}, "refractive_index": {"mean": 2.067, "standard_error": 0.006, "cells": 4}, "static_dielectric_constant": {"mean": 20.495, "standard_error": 0.776, "cells": 4}, "tauc_gap_ev": {"mean": 5.509, "standard_error": 0.008, "cells": 4}, "mean_coordination": {"mean": 6.281, "standard_error": 0.047, "cells": 6}, "mean_bond_length_angstrom": {"mean": 2.181, "standard_error": 0.005, "cells": 6}, "formation_energy_ev_per_atom": {"mean": -3.76, "standard_error": 0.003, "cells": 6}, "reuss_lower_bound_on_youngs_modulus_gpa": 110.275, "neighbours": {"Hf": {"O": {"number": 6.127, "median_distance_angstrom": 2.096}}, "La": {"O": {"number": 7.389, "median_distance_angstrom": 2.514}}, "O": {"Hf": {"number": 2.042, "median_distance_angstrom": 2.096}, "La": {"number": 0.704, "median_distance_angstrom": 2.514}, "Sc": {"number": 0.743, "median_distance_angstrom": 2.102}}, "Sc": {"O": {"number": 5.854, "median_distance_angstrom": 2.102}}}, "spectrum": {"note": "Near and below the gap it includes the defect states that so fast a quench leaves.", "photon_energy_ev": [4.5, 5.0, 5.5, 6.0, 6.5, 7.0, 7.5, 8.0, 8.5], "epsilon_2": [0.0, 0.0, 0.035, 0.401, 1.536, 3.244, 4.507, 5.03, 5.249]}, "notes_on_the_results": {"remarks": ["HSE06's highest filled and lowest empty levels at Γ, which may be a defect's, lie 5.44, 5.21, 5.37, 5.27 eV apart in the cells. It puts the six levels on each side of the gap 1.17 eV further apart, on average, than r²SCAN does.", "Tauc's line is fitted to the cells' mean r²SCAN spectrum of independent electrons, raised by that much, where α is 30,000 to 200,000 cm⁻¹. α first reaches 10,000 cm⁻¹ at 5.65 eV and 100,000 cm⁻¹ at 6.25 eV.", "The cells' own indices are 2.077, 2.051, 2.063, 2.076, and those cells' mean density is 7.627 g/cm³."]}, "run_times": ["melt and quench on the learned potential PET-MAD-S 1.6 (with VASP's single points, to correct its pressure), 6 runs (98 atoms): 6,545 to 7,815 s each on 4 vCPUs (AMD EPYC).", "r²SCAN+rVV10 relaxation in VASP, 6 runs (98 atoms): 309 to 1,352 s each on 16 vCPUs (AMD EPYC, Intel Xeon).", "r²SCAN response to a field in VASP, 4 runs (98 atoms): 1,464 to 2,791 s each on 16 vCPUs (AMD EPYC, Intel Xeon).", "r²SCAN+rVV10 force constants in VASP, 4 runs (98 atoms): 850 to 1,787 s each on 16 vCPUs (AMD EPYC, Intel Xeon).", "r²SCAN+rVV10 elastic constants in VASP, 6 runs (98 atoms): 1,270 to 3,074 s each on 16 vCPUs (AMD EPYC).", "HSE06 levels in VASP, 4 runs (98 atoms): 369 to 495 s each on 16 vCPUs (AMD EPYC).", "r²SCAN optical spectrum in VASP, 4 runs (98 atoms): 1,019 to 1,870 s each on 16 vCPUs (AMD EPYC)."]}